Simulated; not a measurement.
{"formula": "In2AsP", "space_group": "P-4m2", "property": "second-order optical susceptibility", "method": {"name": "r²SCAN perturbation theory to third order, for the electrons at low frequency with the ions held, on the structure from r²SCAN+rVV10", "program": "The DFT code, with our own scripts for the figures over directions", "known_error": "The error of these figures isn't known, since our tests against measurement counted no such run."}, "notes": ["The response has local fields but no excitons, and keeps r²SCAN's own gap, which is about 0.6 eV on its k-mesh, though a mesh can miss the band edges.", "A direction in square brackets is a lattice vector's."], "caution": "Some of these results are doubtful; see the notes after them.", "structure": {"cell": {"a": 4.231, "c": 5.98}, "sites": [["In", "2g", 0, 0.5, 0.2578], ["As", "1a", 0, 0, 0], ["P", "1c", 0.5, 0.5, 0.5]], "relaxed_in": "r²SCAN+rVV10", "starting_structure": "a calculated one from the Materials Project"}, "values": {"powder_d_pm_per_V": null, "largest_d_with_pump_and_harmonic_polarised_alike_pm_per_V": null}, "ground_state": {"method": "r²SCAN+rVV10", "program": "dft", "energy_above_hull_meV_per_atom": 5, "magnetic_order": "none"}, "notes_on_the_results": {"notes": ["This run failed a check, so its figures are only in these notes, as calculated, and aren't given as values. In r²SCAN+rVV10 the least direct gap is only 0.57 eV, under our limit of 0.7 eV, below which a response of third order depends strongly on the gap, and may not be converged.", "d = χ⁽²⁾/2 in pm/V, with x, y and z along a, b and c: d₃₁ = +133, and symmetry gives the rest.", "Kurtz and Perry's root mean square over orientations, as for a powder, is 113 pm/V. With the pump and its harmonic polarised alike, d reaches 154 pm/V, along [201].", "The electrons' refractive index at low frequency is 3.324 for light polarised across c and 3.317 along it. Miller's ratio, the powder's d over the cube of the mean susceptibility of 10.0, is 0.112 pm/V. The run bounds its own numerical error at 0.01 pm/V in an entry of d.", "The remaining notes are on the crystal's structure and ground state.", "At its size, the gap in r²SCAN+rVV10 is typically 20 to 40% too narrow, by our tests, and can be under half the real one."]}, "run_times": {"this_property": ["r²SCAN DFPT Raman tensors and χ⁽²⁾ with their ground state (4 atoms, 144 k-points, 1,089-point k-mesh for the density and further k-points of its own for the field's response): 3.6 min on 16 vCPUs (AMD EPYC)."]}}